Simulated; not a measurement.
{"formula": "HfZrMnFe", "space_group": "F-43m", "property": "magnetic ordering temperature, exchange couplings and magnons", "method": {"name": "r²SCAN linear response, with a classical Monte Carlo", "program": "The DFT code and UppASD 6.0.2"}, "notes": ["The spins are turned slightly, with all the electrons free to relax, and the energy is mapped on E = −Σ J e·e over pairs of unit vectors, so a positive J favours parallel spins.", "The Curie–Weiss temperature is much rougher than an ordering temperature, and can have the wrong sign where couplings compete.", "A coupling's neighbours are the number of such pairs that an atom of its first site has, on average.", "The values leave out spin–orbit coupling.", "The remaining notes are on the crystal's structure and ground state.", "r²SCAN puts the magnetic metals Cr, Fe and Co too low in energy beside many of their compounds, so one that has been made can seem unstable, most of all where that element is among its competing phases.", "r²SCAN can give a metal moments that are too large, or that the real one lacks, and can choose the wrong order."], "values": {"curie_temperature_K": 913, "mean_field_temperature_K": 1170, "curie_weiss_temperature_K": 1170, "model_keeps_the_order": true, "magnon_bandwidth_meV": 387, "spin_wave_stiffness_meV_Å2": 908, "exchange_stiffness_pJ_per_m": 20, "mean_spins_with_what_they_induce_μB": {"Mn": 2.76, "Fe": 2.09}, "chief_couplings": [{"pair": "Mn–Fe", "distance_Å": 3.27, "neighbours": 6, "J_meV": 44.1}, {"pair": "Mn–Fe", "distance_Å": 5.67, "neighbours": 4, "J_meV": -7.5}, {"pair": "Mn–Fe", "distance_Å": 5.67, "neighbours": 4, "J_meV": -5.5}, {"pair": "Mn–Mn", "distance_Å": 4.63, "neighbours": 12, "J_meV": 1.6}, {"pair": "Mn–Mn", "distance_Å": 6.55, "neighbours": 6, "J_meV": 9.5}, {"pair": "Mn–Mn", "distance_Å": 8.02, "neighbours": 24, "J_meV": 2.0}, {"pair": "Fe–Fe", "distance_Å": 6.55, "neighbours": 6, "J_meV": 9.7}]}, "structure": {"cell": {"a": 6.545}, "sites": [["Hf", "4a", 0, 0, 0], ["Zr", "4b", 0.5, 0.5, 0.5], ["Mn", "4c", 0.25, 0.25, 0.25], ["Fe", "4d", 0.75, 0.75, 0.75]], "relaxed_in": "r²SCAN", "starting_structure": "a calculated one from the Alexandria database"}, "ground_state": {"method": "r²SCAN", "program": "dft", "energy_above_hull_meV_per_atom": 140, "magnetic_order": "ferrimagnetic"}, "notes_on_the_results": {"notes": ["In this calculation it is a metal. The moments on Hf (0.72 μB) and Zr (0.75 μB) count as induced, and not as spins. Induced moments are by Hirshfeld's partitioning. The spins of Fe are given the atoms' own moments, by Hirshfeld's partitioning, since the DFT code's figure for the moment that turns with each is much smaller, or of the other sign. The magnons depend on that choice, and are rough.", "All of one atom's couplings add up to: Mn +339, Fe +258 meV. The model fades them out between 12 and 24 Å, and each sum is of the faded ones, though the chief couplings are given whole.", "In the model this order is stable against every small turn, so no spiral, canting or other order lies lower.", "The magnons are from linear spin-wave theory without anisotropy. The stiffness is for the crystal's own net moment, which is 0.80 times the sum of the model's spins. The higher magnons would be broadened by the electrons' spin flips.", "The response is on a k-mesh of 1,331 points, with a smearing of 0.1 eV.", "A metal's distant couplings converge slowly. In our test on 142 metals of up to 16 atoms, by the force theorem, a k-mesh 1.5 times as fine, with the couplings faded out by 36 Å, changed the mean-field temperature by a median 1%. It changed those stiffnesses and magnon speeds that we would give as values by a median 3%, and one in ten by over 14%, and it reversed the order's stability against small turns in 9 of the metals."]}, "run_times": {"this_property": ["r²SCAN single point (4 atoms, 6×6×6 k-mesh, spin-polarised, light settings): 8 s on 4 vCPUs (Intel Xeon).", "r²SCAN single point with exchange couplings (4 atoms, 11×11×11 k-mesh, spin-polarised): 3.3 min on 8 vCPUs (Intel Xeon).", "UppASD, classical Heisenberg Monte Carlo temperature scan with the model's ground state and spin waves (2 spins and 1,646 couplings per cell, supercells of some thousands of spins): 6.1 min on 4 vCPUs (Intel Xeon).", "Together these used 52 vCPU-minutes."]}}